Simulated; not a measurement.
{"formula": "ScZrCo2", "space_group": "Fm-3m", "property": "relaxed structure and formation energy", "method": {"name": "r²SCAN", "program": "dft", "known_error": "On magnetic metals in our tests, it missed measured formation enthalpies by 0.08 eV per atom and volumes by 2% on average. Its competing phases and elements may have used one too. Put on one zero, their energies agreed within 0.13 meV per atom in nine of ten, but about one magnetic run in fifty ended in another state."}, "notes": ["A learned potential took the relaxation's first steps, and DFT finished it. No distortion of lower symmetry was looked for, except any that an order of spins or orbitals brings, so the crystal may be unstable against one.", "The hull is built from a list of measured and predicted phases of these elements, in the same method. Most of those were relaxed by a learned potential and then loosely by DFT, which in a few left the potential's cell as it was.", "In our tests the cohesive energies of 22 transition metals missed by 0.4 eV per atom on average, and a compound carries its elements' errors in proportion.", "The states at the Fermi level are averaged over about 0.1 eV.", "Our list of phases has no other structure of this formula, so none was compared.", "The relaxed crystal is itself among the listed phases, one from the Materials Project.", "r²SCAN puts the magnetic metals Cr, Fe and Co too low in energy beside many of their compounds, so one that has been made can seem unstable, most of all where that element is among its competing phases. In our tests, the formation energies of CoSb, Co₂P, Zr₂Co, HfCo₂, FeGe, FeSi and Cr₃Si lay about 0.1 to 0.2 eV per atom above measured ones, but those of Pt's alloys with Cr or Fe (CrPt₃, FePt, FePt₃ and Fe₃Pt) lay about as far below.", "r²SCAN can give a metal moments that are too large, or that the real one lacks, and can choose the wrong order."], "values": {"formation_energy_eV_per_atom": -0.344, "energy_above_hull_meV_per_atom": 0, "cohesive_energy_eV_per_atom": 5.14, "band_gap_eV": 0.0, "states_at_fermi_level_per_eV_per_atom": 0.41, "unenhanced_sommerfeld_coefficient_mJ_per_K2_per_mol_of_atoms": 0.96, "density_g_per_cm3": 6.6, "volume_Å3_per_atom": 15.97, "magnetic_order": "ferromagnetic", "kind_of_order_is_decided_in_this_method": true, "net_moment_μB_per_formula_unit": 1.2, "dimensions_of_bonding": 3, "is_polar": false, "nearest_neighbours_Å": {"Sc–Co": 2.75, "Zr–Co": 2.75}, "neighbours": {"Sc": "8 Co at 2.75 Å and 6 Zr at 3.17 Å", "Zr": "8 Co at 2.75 Å and 6 Sc at 3.17 Å", "Co": "4 Zr at 2.75 Å, 4 Sc at 2.75 Å and 6 Co at 3.17 Å"}, "lowest_mixture_of_other_formulas": [{"formula": "ScZr2Co3", "space_group": "P-3m1", "share_of_atoms": 0.5, "formation_energy_eV_per_atom": -0.339, "structure_is_from": "Alexandria"}, {"formula": "Sc2ZrCo3", "space_group": "P-3m1", "share_of_atoms": 0.5, "formation_energy_eV_per_atom": -0.333, "structure_is_from": "Alexandria"}], "energy_above_that_mixture_meV_per_atom": -8}, "structure": {"cell": {"a": 6.346}, "sites": [["Sc", "4a", 0, 0, 0], ["Zr", "4b", 0.5, 0.5, 0.5], ["Co", "8c", 0.25, 0.25, 0.25]], "relaxed_in": "r²SCAN", "before_relaxation": {"source": "a calculated one from the Materials Project", "space_group": "Fm-3m", "cell": {"a": 6.349}, "sites": [["Sc", "4a", 0, 0, 0], ["Zr", "4b", 0.5, 0.5, 0.5], ["Co", "8c", 0.25, 0.25, 0.25]]}}, "notes_on_the_results": {"notes": ["The formation energy is relative to hcp Sc (ferromagnetic in r²SCAN, unlike the real metal; the moments lower it by about 40 meV per atom), ω-Zr (lower in r²SCAN than its usual form) and ferromagnetic fcc Co (lower in r²SCAN than its usual form)."]}, "run_times": {"relaxation_and_ground_state": ["The learned potential PET-OMat, first guess at the structure, which DFT may not use (4 atoms): 10 s on 4 vCPUs (AMD EPYC).", "r²SCAN single point, 2 runs (4 atoms, spin-polarised): 6 s (5×5×5 k-mesh) and 11 s (9×9×9 k-mesh, light settings) on 4 vCPUs (AMD EPYC).", "r²SCAN relaxation (4 atoms, 9×9×9 k-mesh, spin-polarised, 5 steps): 13 s on 4 vCPUs (AMD EPYC).", "r²SCAN relaxation, 2 runs (spin-polarised): 9 s (4 atoms, 15×15×15 k-mesh, 4 steps) and 13 s (8 atoms, 294 k-points, 5 steps) on 16 vCPUs (AMD EPYC).", "r²SCAN single point, 9 runs: from 5 s (4 atoms, 864 k-points, spin-polarised, light settings) to 30 s (8 atoms, 432 k-points, spin-polarised, light settings) on 4 vCPUs (AMD EPYC), summing to 2.3 min.", "r²SCAN single point (16 atoms, 216 k-points, spin-polarised, light settings): 13 s on 16 vCPUs (AMD EPYC).", "r²SCAN single point with band energies (4 atoms, 15×15×15 k-mesh, bands at 132 k-points, spin-polarised): 15 s on 4 vCPUs (AMD EPYC).", "Together these used 22 vCPU-minutes."]}}